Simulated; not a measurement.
{"formula": "Rh6Ir2Pt", "space_group": "C2/m", "property": "Bader charges", "method": {"name": "r²SCAN, with Bader's analysis of the density", "program": "our DFT code", "known_error": "In our tests on over 100 crystals, our DFT code's and VASP's mean charges of an element differed by 0.01 e in the median, and by about 0.3 e at most, in perchlorates, where our DFT code's match a calculation with all the electrons."}, "notes": ["A Bader charge is not an oxidation state: in a salt it's usually smaller, and in an alloy it also counts how the atoms share the space.", "Our own script averages the atoms' charges, and gives any maximum of the density on a bond between two like atoms of a non-metal or metalloid to those atoms.", "Electrons between the atoms, as in an electride, count as an atom's unless the density has a maximum there.", "The values leave out spin–orbit coupling."], "structure": {"cell": {"a": 8.548, "b": 3.824, "c": 8.114, "beta": 108.36}, "sites": [["Rh", "4i", 0.0018, 0, 0.3366], ["Rh", "4i", 0.3295, 0, 0.7744], ["Rh", "4i", 0.3338, 0, 0.1134], ["Ir", "4i", 0.3332, 0, 0.4446], ["Pt", "2a", 0, 0, 0]], "relaxed_in": "r²SCAN", "starting_structure": "a calculated one from the Alexandria database"}, "values": {"mean_charges_e": {"Rh": 0.08, "Ir": -0.09, "Pt": -0.33}, "mean_basin_volumes_Å3": {"Rh": 13.4, "Ir": 14.9, "Pt": 15.8}}, "ground_state": {"method": "r²SCAN", "program": "our DFT code", "energy_above_hull_meV_per_atom": 3, "magnetic_order": "none"}, "run_times": {"this_property": ["Our DFT code, r²SCAN single point with Bader charges (9 atoms, 768 k-points): 20 s on 16 vCPUs (AMD EPYC)."]}}